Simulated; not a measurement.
{"formula": "CrPTeS3", "space_group": "C2/m", "property": "magnetic ground state among collinear orders", "method": {"name": "r²SCAN+rVV10", "program": "dft", "known_error": "On insulators without a U in our tests, it told rightly whether a magnet has a net moment or is an antiferromagnet in 124 of 135, missed measured ordered moments by 0.4 μB on average, and gave an order to 9 of 22 that really have none. Its competing phases and elements may have used any of our builds. Put on one zero, their energies agreed within 0.13 meV per atom in nine of ten, but about one magnetic run in fifty ended in another state."}, "notes": ["The moments are spins alone, and a site's is that within a sphere whose radius is about 0.4 of its atom's shortest bond.", "The values with spin–orbit coupling rest on a further run, with no atom moved and the spins started along c. All the others leave it out.", "Without a U, the gap in r²SCAN+rVV10 of a compound with moments on an open d shell can be several times too narrow."], "caution": "Some of these results are doubtful; see the notes after them.", "values": {"magnetic_order": "antiferromagnetic", "kind_of_order_is_decided_in_this_method": true, "net_moment_μB_per_formula_unit": 0.0, "site_moments_μB": {"Cr": [2.73, -2.73], "Te": [0.08, -0.08]}, "with_spin_orbit": {"sizes_of_spin_moments_μB": {"Cr": 2.73}}, "without_it_on_the_same_k_points": {"sizes_of_spin_moments_μB": {"Cr": 2.73}}, "list_of_orders": [{"order": "spins opposed in none of the Cr–Cr pairs at 3.53 Å, none at 4.13 Å, all at 5.88 Å and none at 6.24 Å", "energy_meV_per_magnetic_atom": -7.5}, {"order": "spins opposed in none of the Cr–Cr pairs at 3.53 Å, none at 4.13 Å, all at 5.88 Å and all at 6.24 Å", "energy_meV_per_magnetic_atom": -7.2}, {"order": "spins opposed in all of the Cr–Cr pairs at 3.53 Å, none at 4.13 Å, half at 5.88 Å and all at 6.24 Å", "energy_meV_per_magnetic_atom": -5.4}, {"order": "the ground state's order (spins opposed in all of the Cr–Cr pairs at 3.53 Å, none at 4.13 Å, half at 5.88 Å and none at 6.24 Å)", "energy_meV_per_magnetic_atom": -5.4}, {"order": "parallel spins", "energy_meV_per_magnetic_atom": 0}]}, "structure": {"cell": {"a": 11.77, "b": 7.607, "c": 6.243, "beta": 90.88}, "sites": [["Cr", "4g", 0, 0.2287, 0], ["P", "4i", 0.1939, 0, 0.1565], ["Te", "4i", 0.4033, 0, 0.222], ["S", "4i", 0.1222, 0, 0.8485], ["S", "8j", 0.1356, 0.2253, 0.2884]], "relaxed_in": "r²SCAN+rVV10", "starting_structure": "a calculated one from the Open Quantum Materials Database"}, "ground_state": {"method": "r²SCAN+rVV10", "program": "dft", "energy_above_hull_meV_per_atom": 70}, "notes_on_the_results": {"notes": ["By their coarse meshes of k-points, the list's energies can be several meV off.", "Spins are opposed in all of the Cr–Cr pairs at 3.48 Å and in none at 4.13 Å. The spins form (110) layers 2.9 to 3.5 Å apart, two up and two down.", "This is the lowest state found from 13 collinear starts. The list's distances and energies, per Cr, are from rougher runs with fewer k-points, on the structure relaxed from parallel spins. With the two compared states relaxed and with the full k-points, this state lies 8.1 meV per Cr below parallel spins. The order that is lowest in the list ends 0.5 meV per Cr above this one. The list leaves out further states, from −1.0 up."]}}